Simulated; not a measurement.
{"formula": "Rb2BaMo2O8", "space_group": "R-3m", "property": "Seebeck coefficient against doping and temperature", "of": {"carriers": "electrons"}, "method": {"name": "Boltzmann equation at a constant relaxation time, on HSE06's bands with spin–orbit coupling, as our own script fitted them to its levels and r²SCAN's", "program": "The DFT code and BoltzTraP2 26.3.1", "known_error": "In our only tests with gaps over 1 eV in r²SCAN, on three oxides and TiCoSb, whose gaps reach 2.2 eV, it fell short of all 14 measured coefficients, typically by a third."}, "notes": ["BoltzTraP2 interpolated the bands from 53 k-points that symmetry leaves distinct, and misses further points near the edges by about 2 meV.", "Each mass is that of one parabolic band with as many electrons and the same conductivity or Seebeck coefficient.", "The values without an axis are for grains of all orientations side by side.", "While one sign of carrier conducts, the coefficient depends on how the relaxation time changes with energy, and not on its length. The second set of values has scattering in proportion to the density of states, which in doped crystals missed measurements by more, nearly always falling short, and sometimes had the wrong sign.", "Doping only moves the Fermi level in the static crystal's bands, which is crude at 10²¹ per cm³. Phonon drag and polarons are left out, and whether the crystal can be so doped or so heated isn't calculated.", "The remaining notes are on the crystal's structure and ground state.", "In a wide-gap oxide of Ti, V, Nb, Ta, Mo or W, the gap in r²SCAN is typically 0 to 15% below the measured edge of absorption, by our tests."], "caution": "Some of these results are doubtful; see the notes after them.", "values": {"net_doping_per_cm3": [1e+18, 1e+19, 1e+20, 1e+21], "seebeck_coefficient_microvolt_per_K": {"300 K": [-693, -495, -299, -117], "600 K": [-770, -572, -374, -180], "900 K": [-815, -617, -419, -223]}, "seebeck_coefficient_with_scattering_by_density_of_states_microvolt_per_K": {"300 K": [-631, -433, -238, -62], "600 K": [-718, -519, -322, -128], "900 K": [-772, -575, -378, -183]}, "seebeck_coefficient_by_axis_microvolt_per_K": {"a": {"300 K": [-692, -494, -297, -116], "600 K": [-772, -574, -376, -183], "900 K": [-821, -622, -424, -229]}, "c": {"300 K": [-696, -498, -301, -119], "600 K": [-764, -566, -368, -171], "900 K": [-801, -603, -404, -206]}}, "conductivity_over_relaxation_time_1e18_per_ohm_m_s": {"300 K": [0.0097, 0.097, 0.95, 7.8], "600 K": [0.0056, 0.056, 0.56, 4.8], "900 K": [0.0036, 0.036, 0.36, 3.2]}, "conductivity_over_relaxation_time_by_axis_1e18_per_ohm_m_s": {"a": {"300 K": [0.01, 0.1, 1.0, 8.2], "600 K": [0.006, 0.06, 0.59, 5.1], "900 K": [0.0039, 0.039, 0.39, 3.5]}, "c": {"300 K": [0.0086, 0.086, 0.84, 7.1], "600 K": [0.005, 0.05, 0.49, 4.2], "900 K": [0.0031, 0.031, 0.3, 2.7]}}, "fermi_level_above_the_conduction_band_bottom_eV": {"300 K": [-0.15, -0.09, -0.03, 0.05], "600 K": [-0.36, -0.25, -0.12, 0.0], "900 K": [-0.6, -0.43, -0.25, -0.06]}, "conductivity_mass_in_electron_masses": {"300 K": [2.9, 2.9, 3.0, 3.6], "600 K": [5.0, 5.0, 5.1, 5.9], "900 K": [7.8, 7.8, 7.8, 8.7]}, "seebeck_mass_in_electron_masses": {"300 K": [4.7, 4.7, 4.7, 4.4], "600 K": [4.3, 4.3, 4.2, 4.0], "900 K": [4.0, 4.0, 4.0, 3.9]}, "highest_power_factor_over_relaxation_time_1e10_W_per_m_K2_s": {"300 K": 12, "600 K": 16, "900 K": 16}, "doping_at_that_power_factor_per_cm3": {"300 K": 5e+20, "600 K": 9e+20, "900 K": 1e+21}, "seebeck_coefficient_at_that_power_factor_microvolt_per_K": {"300 K": -171, "600 K": -189, "900 K": -223}, "gap_of_these_bands_eV": 6.03}, "structure": {"cell": {"a": 6.072, "c": 22.213}, "sites": [["Rb", "6c", 0, 0, 0.1965], ["Ba", "3a", 0, 0, 0], ["Mo", "6c", 0, 0, 0.4013], ["O", "6c", 0, 0, 0.3221], ["O", "18h", 0.1597, 0.8403, 0.5733]], "relaxed_in": "r²SCAN", "starting_structure": "a calculated one from the Materials Cloud three-dimensional crystals database, as copied in the data set Massive Atomic Diversity"}, "ground_state": {"method": "r²SCAN", "program": "dft", "energy_above_hull_meV_per_atom": 0, "magnetic_order": "none"}, "notes_on_the_results": {"notes": ["The bands are r²SCAN's, corrected by a fit to HSE06's own levels at 35 k-points. Near the edges the fit misses a point that is left out of it by about 1 meV, on average.", "The bands have a gap of 6.03 eV, against a gap of 4.94 eV in r²SCAN with spin–orbit coupling.", "Within 0.3 eV of their bottom, the conduction bands have minima at the zone-boundary point k = (0.5, 0, 0.5) (3 valleys), at the zone-boundary point k = (0, 0, 1.5) (one valley, shared by 2 bands, 0.19 eV higher) and at Γ (one valley, 0.22 eV higher). Here k is in the reciprocal axes of the conventional cell. Valleys with a barrier of under 15 meV between them count as one.", "The highest power factor is sought among the dopings of 10¹⁷ to 10²¹ per cm³ that give the coefficient the carriers' own sign, and leave the Fermi level within 0.5 eV of the gap. At 900 K it is still rising at one of those limits."]}, "run_times": {"this_property": ["r²SCAN+SOC single point with band energies, 4 runs (13 atoms, 49 k-points): from 7 s (bands at 5 k-points) to 18 s (bands at 28 k-points) on 16 vCPUs (Intel Xeon), summing to 49 s.", "Gaussian-process model of a hybrid's correction to the bands, 3 runs: 1 to 2 s each on 4 vCPUs, summing to 4 s.", "HSE06+SOC single point with band energies, 2 runs (13 atoms, 25 k-points, light settings): 2.4 min (bands at 12 k-points) and 2.5 min (bands at 18 k-points) on 16 vCPUs (Intel Xeon).", "BoltzTraP2, band interpolation and Boltzmann transport (13 atoms, 17 bands, 53 irreducible k-points): 7 s on 4 vCPUs (AMD EPYC).", "BoltzTraP2, band interpolation and search for valleys (13 atoms, 17 bands, 53 irreducible k-points): 4 s on 4 vCPUs (AMD EPYC).", "Together these used 93 vCPU-minutes."]}}